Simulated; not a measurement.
{"fragment": "H2", "formula": "H2", "face": "ε-TaN(10-11)", "about": "Part of a network of reactions for the thermal atomic layer deposition of TaN on itself. The slab was cut from the crystal at rev-vdW-DF2's lattice (a = 5.210, c = 2.913 Å), and is 9.2 Å thick, with its lowest 58% of atoms held and N outermost. In rev-vdW-DF2 it had the lowest surface energy of 12 endings with the film's own formula, of 4 low-index faces that aren't polar, each in its smallest cell. In rev-vdW-DF2's tests of this slab with Cl, CO and an adatom, a finer k-mesh than the energies' moved an energy of adsorption by up to 0.02 eV (0.7%), a wider cell (where the site was the same) by 0.006 eV (0.3%), and more held layers by 0.03 eV (1.1%), where the percentages are of those energies' mean size. Vibrations are taken on a rigid slab, so by the reduced mass the stretch of a bond to one of its N, other than H's, can be a quarter or more too low. The film is taken to be this form of the crystal, though it may grow in another, or be amorphous.", "method": "Plane-wave PAW DFT. rev-vdW-DF2 made the structures and vibrations, from starts that learned potentials proposed, and r²SCAN+rVV10, optB88-vdW and RPBE are single points on those structures. optB88-vdW is close kin to rev-vdW-DF2, so their agreement shows little, and RPBE has no dispersion, so it binds large fragments too weakly. A star marks what is adsorbed. Each fragment is alone in its cell on a clean face, where a film that grows is crowded and rough. Energies are electronic, with no zero-point energy unless they say so. The slab is Ta48N48, with its lowest 56 atoms held, in a cell of 1.12 nm² by 25 Å, with a dipole correction. Its k-mesh is 2×2 shifted for structures and 3×3 shifted for energies, which are extrapolated from a Gaussian smearing of 0.2 eV. Each energy had a search for lower electronic states. rev-vdW-DF2's also tested for a magnet, and the other methods have spin only where it found one. Free molecules and solids were relaxed in rev-vdW-DF2 too, in cells and meshes of their own, and each method has one cutoff for them and the slab. Atoms count as bonded within 1.22 times the sum of their covalent radii plus 0.1 Å, and hollows of different stacking aren't told apart. Wavenumbers are with the slab held still, so by the reduced mass the stretch of a bond to one of its atoms is too low, by up to about half where that atom is much the lighter.", "search": "The learned potential PET-MAD relaxed 40 starts, which were made by bringing the free molecule down onto the face, and as that could put its centre on the slab, 24 more that were docked. It then tried 16 changes to the lowest. Another learned potential relaxed 48 more starts. DFT relaxed 4 of the proposed structures.", "known_errors": ["Against 9 binding energies of H, O and small molecules on Ru, Rh and Ir, derived from measurements, the mean absolute error was 0.33 eV (29% of the mean size) in rev-vdW-DF2, 0.49 (43%) in r²SCAN+rVV10, 0.33 (29%) in optB88-vdW and 0.29 (25%) in RPBE. In rev-vdW-DF2, all of them were too strong. RPBE's error is mostly that of NH₃ and two alkanes, which it binds too weakly or not at all. In rev-vdW-DF2, 7 differences between them of over 0.2 eV (0.61 on average) were 25% off, and 100% had the right sign. So rev-vdW-DF2 missed our pass mark (0.2 eV and 25%, with differences under 50% off and 85% right in sign). Trends between faces are barely tested. No measured case had a halogen, a precursor or a large ligand, or was on Mo or a compound.", "A random 75 early fragments were searched again, about three times as hard and from another seed. In rev-vdW-DF2 that found a state over 0.1 eV lower (3% of a mean formation energy) in 6 of them, by at most 0.8 eV. The larger ones among them had had about 50 to 65 starts on PET-MAD, where later ones have 112."], "first_starts_that_became_something_else_on_PET-MAD": {"2 H*": 36}, "outcome": "No minimum was found in which it stays whole. In rev-vdW-DF2 the lowest of its starts relaxed to 2 H*.", "run_times": ["a search for a fragment's poses with the learned potential PET-MAD (98 atoms): 335 s on 16 vCPUs (AMD EPYC).", "relaxations with a learned potential, and not DFT (98 atoms): 7 s on one shared H100.", "rev-vdW-DF2 relaxation of a slab, 5 runs (96 to 98 atoms): 72 to 962 s each on 16 vCPUs (AMD EPYC, Intel Xeon).", "rev-vdW-DF2 single point on a slab, with a search for lower electronic states, 2 runs (96 atoms): 51 to 1,028 s each on 16 vCPUs (Intel Xeon).", "r²SCAN+rVV10 single point on a slab, with a search for lower electronic states (96 atoms): 514 s on 16 vCPUs (Intel Xeon).", "optB88-vdW single point on a slab, with a search for lower electronic states (96 atoms): 78 s on 16 vCPUs (AMD EPYC).", "RPBE single point on a slab, with a search for lower electronic states (96 atoms): 153 s on 16 vCPUs (Intel Xeon)."]}